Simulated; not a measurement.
{"defect": "a vacancy of Si", "place": "4.6 Å into the Si from interface 1, Si(111) under Si₃N₄", "stack": "Si₃N₄ on Si(111)", "series": ["the Si vacancy in a stack of Si₃N₄ on Si(111), by its depth at interface 1, Si(111) under Si₃N₄"], "model": "The clean cell has 280 atoms and is 11.5 × 13.3 Å in the plane. It repeats 15 Å of Si and 12 Å of amorphous Si₃N₄, with no vacuum. In the plane the Si has r²SCAN's lattice constant (a = 5.444 Å). The film is one small network of about 2.8 g/cm³, which stands in for the glass. 15% of its atoms are H, which its band edges and permittivity leave out. The channel's atoms with one, two and three bonds to N number 11, 0 and 0 at interface 1, and 11, 0 and 0 at interface 2. The cell has one twofold N atom and one fourfold N atom. The cell is one of 48 networks that were annealed by switching bonds under a model of springs, with 25 H atoms on chosen sorts of site. The learned potential PET-MAD relaxed the lowest, and r²SCAN chose among eight for a low energy, a clean gap, a small field in the channel and a usual density. The cell was aged until 47 anneals and pushes with PET-MAD proposed nothing that r²SCAN put 0.01 eV lower. r²SCAN then relaxed its atoms and its period. A real interface has many local structures, and this is only one.", "method": "Plane-wave PAW DFT in our DFT code, with waves that fade out about a cutoff of 510 eV and end at 561, the one k-point (¼, ¼, ¼) and 0.01 eV of Gaussian smearing. The meta-GGA r²SCAN and the screened hybrid HSE06 each relaxed all the atoms, at a fixed lattice. The learned potential PET-MAD, which knows no charge, relaxed 62 starts near this site and proposed 24 forms. Rough neutral single points, and then the relaxed states' orbitals, suggested which charges could be stable with the Fermi level between about -0.2 and 1.4 eV on HSE06's scale below. No charge past ±4 was tried, nor past ±2 in a cell that differs from the clean one only by an O atom or an added H. r²SCAN relaxed the likeliest forms, and some that were built by rule, with the charge +2, +1, 0, −1, −2, −3 or −4. In each charge that it held, it also relaxed any new form among the lowest two that another learned potential found from those forms and 32 or more distortions. That search had two rounds, whose starts and forms are counted together, repeats included. The second had more and other distortions, and handed up to twice as many forms to r²SCAN. HSE06 relaxed the lowest of them and further starts, with the charge +2, +1, 0, −1, −2 or −3. Each charge's lowest state was then solved again, in every functional, with a free spin and a search for lower electronic states. A charge counts only if it stays at the defect. Its periodic images are removed by this study's own solution of Komsa and Pasquarello's model, with a Gaussian charge and a fitted dipole between layers of calculated permittivity, lined up at the far atoms. As a check, HSE06 relaxed each state again in a cell of twice the area, without that search. A layer's band edges are calculated apart, in the same functional on a k-mesh, and lined up by the potential at its inner atoms. They are the bulk material's, and lack a thin layer's confinement, though a monolayer's are those of the lone sheet. A crystal's have r²SCAN's shift from spin–orbit coupling, which nothing else has, and a glass's lie in the tails of its bands. No energy has vibrations or temperature.", "known_errors": "Against 10 measured levels of dangling bonds at Si and SiC under SiO₂, HSE06 was 0.58 eV off on average (28% of the gap). That failed our check, as it did no better between like cases than predicting no change. On Si its +1/0 levels were on average 0.31 eV too low (28%), and its 0/−1 levels 0.13 eV too high (12%). On SiC those of a C adatom over a second-layer C, which may not be the measured centre, were 2.01 eV too high (62%). Against 46 measured levels of main-group defects in bulk crystals, placed in the middle of such stacks' channels, HSE06 gave a value for 43, and was 0.13 eV off on average (7% of the gap). That missed our marks, but beat predicting no change between like cases. Against 24 measured levels of transition metals placed likewise, HSE06 was 0.18 eV off on average (13% of the gap). That passed our check. Against 9 measured levels in insulators, which are less surely assigned, HSE06 gave a value for 7, and was 0.54 eV off on average (8% of the insulator's calculated gap), mostly too low. That missed our marks, but beat predicting no change between like cases. Against 36 measured valence offsets at insulators, HSE06 was 0.73 eV off on average (36% of their size), mostly too low. That missed our marks, but beat predicting no change between like cases. HSE06's isotropic hyperfine couplings were a median of 22% from 9 measured ones. That missed our marks, but beat predicting no change between like cases. This stack's HSE06 barrier for holes from Si into amorphous Si₃N₄, as a mean over its interfaces, is 0.50 eV (26%) under the median of 5 laboratories' measurements. This stack's HSE06 barrier for electrons from the valence edge of Si into amorphous Si₃N₄, as a mean over its interfaces, is 0.13 eV (4%) under one laboratory's measurement. At the nitride's K centre (a dangling bond on Si with three N behind it), HSE06 had the neutral's spin on that Si, as measured, at 6 of 6 sites, and the measured negative U at 2 of 6 sites (with no value at 1). The mean of its two levels was 1.22 eV too low (27% of the gap). This is no independent check. A 4×4 k-mesh moved r²SCAN's formation energies of seven defects by up to 0.03 eV (about 1%) in a stack on Si that is 12 Å wide, and a Si vacancy's by 0.18 eV (about 5%) in one of 11 Å. The search for forms had one round unless the method says two, and it can miss a lower one, above all in a glass. After one round, a harder search put some charge over 0.1 eV lower in r²SCAN in 18 of 70 random defects, by 0.55 eV on average (19% of those formation energies) and up to 1.3. After two, a third round did so in 8 of 50 others, by 0.47 eV on average (23% of those formation energies) and up to 1.0. A state with fewer than two unpaired electrons had our DFT code's light search for lower electronic states, and its standard one lowered none of 180 such states. In 139 defects, VASP's r²SCAN levels on the same structures differed by 0.02 eV on average (0.8% of the first layer's HSE06 gap).", "notes": ["In r²SCAN charge +2 lies 0.22 eV lower, by its relaxation alone, once the defect has moved to a site nearby, which isn't counted here.", "In r²SCAN charge +1 lies 0.18 eV lower, by its relaxation alone, once the defect has moved to a site nearby, which isn't counted here.", "In r²SCAN charge 0 lies 0.10 eV lower, by its relaxation alone, once the defect has moved to a site nearby, which isn't counted here.", "In r²SCAN charge −1 lies 0.14 eV lower, by its relaxation alone, once the defect has moved to a site nearby, which isn't counted here.", "In r²SCAN charge −2 lies 0.33 eV lower, by its relaxation alone, once the defect has moved to a site nearby, which isn't counted here.", "A cell of twice the area moves HSE06's energy of charge −2 by -0.19 eV, so the values aren't converged to better than that.", "At a level outside the gap of Si, one of the two charges would in time give its carrier to those bands. It stays at the defect here, since this thin cell's gap is wider or its own atoms hold it."], "conventions": "Edges, levels and orbitals count from each functional's own valence edge of Si, where that layer comes nearest to the defect. A formation energy has the Fermi level there, and exchanges atoms with Si. A solid element has its r²SCAN structure, a dense k-mesh, and no spin unless it's Cr, Mn, Fe, Co or Ni. Atoms keep their numbers in the clean stack. The near atoms' places count from the defect's centre, with z across the layers. Each is at its periodic image nearest that, so a bond may cross the cell's edge. An IAO charge is an atom's charge in our DFT code's intrinsic atomic orbitals. A distortion includes any shift of whole layers against each other, which so small a cell can exaggerate.", "the_site_in_the_clean_stack_in_HSE06": {"atoms": [{"atom": "Si77", "bonds_angstrom": ["Si 2.346", "Si 2.375", "Si 2.387", "Si 2.391"], "bond_angles_degrees": [103.8, 108.7, 108.8, 111.1, 111.1, 113.3], "iao_charge": 0.01}], "distances_between_its_neighbours_angstrom": [3.72, 3.85, 3.87, 3.89, 3.93, 3.99]}, "band_edges_eV": {"HSE06": {"Si": {"valence": 0.0, "conduction": 1.13}, "amorphous Si₃N₄": {"valence": -1.46, "conduction": 2.99}}, "HISS": {"Si": {"valence": 0.0, "conduction": 1.41}, "amorphous Si₃N₄": {"valence": -1.74, "conduction": 3.54}}, "TASK": {"Si": {"valence": 0.0, "conduction": 1.0}, "amorphous Si₃N₄": {"valence": -1.35, "conduction": 3.16}}, "r²SCAN": {"Si": {"valence": 0.0, "conduction": 0.76}, "amorphous Si₃N₄": {"valence": -1.13, "conduction": 2.42}}, "G₀W₀ from HSE06, in the bulk crystal, on HSE06's scale, with no like correction to the defect's levels": {"known_error": "G₀W₀'s edges aren't shown to be better than the hybrids'. It has no vertex terms or vibrations, its gap of Si is 1.41 eV, or 26% over the 1.12 measured at room temperature, and a start from r²SCAN made seven crystals' gaps 6 to 15% narrower.", "Si": {"valence": -0.55, "conduction": 0.86}}}, "lowest held charges as the Fermi level rises through the gap of Si": {"HSE06": ["+1", "0", "−1"], "HISS": ["+1", "0", "−1"], "TASK": ["0", "−1"], "r²SCAN": ["0", "−1"]}, "charge_transition_levels": [{"charges": "+2/+1", "eV": {"HSE06": -0.33, "HISS": -0.23, "TASK": -0.65, "r²SCAN": -0.48}, "against Si": {"under the valence edge": ["HSE06", "HISS", "TASK", "r²SCAN"]}, "in_HSE06": {"both_charges_can_be_the_lowest": true, "mass_weighted_distortion_angstrom_root_u": 1.8, "from the edges of Si, eV": {"over_valence": -0.33, "under_conduction": 1.45}, "from the edges of amorphous Si₃N₄, eV": {"over_valence": 1.13, "under_conduction": 3.31}, "at the fixed atoms of charge +2": {"vertical_level_eV": -0.18, "relaxation_energy_eV": 0.15}, "eV in a cell of twice the area": -0.2}}, {"charges": "+1/0", "eV": {"HSE06": 0.01, "HISS": 0.31, "TASK": -0.3, "r²SCAN": -0.15}, "against Si": {"in the gap": ["HSE06", "HISS"], "under the valence edge": ["TASK", "r²SCAN"]}, "in_HSE06": {"both_charges_can_be_the_lowest": true, "mass_weighted_distortion_angstrom_root_u": 4.5, "from the edges of Si, eV": {"over_valence": 0.01, "under_conduction": 1.11}, "from the edges of amorphous Si₃N₄, eV": {"over_valence": 1.47, "under_conduction": 2.97}, "at the fixed atoms of charge +1": {"vertical_level_eV": 0.19, "relaxation_energy_eV": 0.18}, "eV in a cell of twice the area": 0.08}}, {"charges": "0/−1", "eV": {"HSE06": 0.8, "HISS": 0.96, "TASK": 0.65, "r²SCAN": 0.58}, "against Si": {"in the gap": ["HSE06", "HISS", "TASK", "r²SCAN"]}, "in_HSE06": {"both_charges_can_be_the_lowest": true, "mass_weighted_distortion_angstrom_root_u": 2.1, "from the edges of Si, eV": {"over_valence": 0.8, "under_conduction": 0.33}, "from the edges of amorphous Si₃N₄, eV": {"over_valence": 2.25, "under_conduction": 2.19}, "at the fixed atoms of charge 0": {"vertical_level_eV": 0.96, "relaxation_energy_eV": 0.17}, "at the fixed atoms of charge −1": {"vertical_level_eV": 0.64, "relaxation_energy_eV": 0.15}, "eV in a cell of twice the area": 0.74}}, {"charges": "−1/−2", "eV": {"HSE06": 1.3, "HISS": 1.66, "TASK": 1.14, "r²SCAN": 1.06}, "against Si": {"over the conduction edge": ["HSE06", "HISS", "TASK", "r²SCAN"]}, "in_HSE06": {"both_charges_can_be_the_lowest": true, "from the edges of Si, eV": {"over_valence": 1.3, "under_conduction": -0.17}, "from the edges of amorphous Si₃N₄, eV": {"over_valence": 2.75, "under_conduction": 1.69}, "at the fixed atoms of charge −1": {"vertical_level_eV": 1.47, "relaxation_energy_eV": 0.18}, "at the fixed atoms of charge −2": {"vertical_level_eV": 0.94, "relaxation_energy_eV": 0.35}, "eV in a cell of twice the area": 1.09}}], "U = E(q+1) + E(q−1) − 2E(q), in eV, by q": {"+1": {"HSE06": 0.34, "HISS": 0.53, "TASK": 0.35, "r²SCAN": 0.34}, "0": {"HSE06": 0.78, "HISS": 0.65, "TASK": 0.95, "r²SCAN": 0.72}, "−1": {"HSE06": 0.5, "HISS": 0.7, "TASK": 0.48, "r²SCAN": 0.49}, "−2": {"r²SCAN": 0.32}}, "charge_states": [{"charge": "+2", "formation_energy_eV": {"HSE06": 4.1, "HISS": 4.24, "r²SCAN": 4.2}, "in_HSE06": {"net_spin_moment_mu_B": 0, "atoms": [{"atom": "Si90", "bonds_angstrom": {"Si73": 2.372, "Si102": 2.401, "Si74": 2.41}, "bond_angles_degrees": [98.3, 99.7, 109.6], "iao_charge": -0.04, "iao_charge_in_the_clean_stack": -0.01}, {"atom": "Si88", "bonds_angstrom": {"Si79": 2.339, "Si83": 2.36, "Si100": 2.382}, "bond_angles_degrees": [111.2, 119.0, 122.4], "iao_charge": 0.18, "iao_charge_in_the_clean_stack": -0.01}, {"atom": "Si65", "bonds_angstrom": {"Si50": 2.361, "Si51": 2.373, "Si59": 2.449}, "bond_angles_degrees": [102.9, 103.8, 109.7], "iao_charge": 0.01, "iao_charge_in_the_clean_stack": 0.0}, {"atom": "Si86", "bonds_angstrom": {"Si80": 2.338, "Si78": 2.357, "Si98": 2.395}, "bond_angles_degrees": [114.2, 119.3, 120.2], "iao_charge": 0.18, "iao_charge_in_the_clean_stack": 0.0}], "distances_across_the_defect_angstrom": {"Si90–Si65": 3.03, "Si90–Si88": 4.04, "Si90–Si86": 4.08, "Si88–Si65": 4.19, "Si65–Si86": 4.33, "Si88–Si86": 4.56}, "largest_move_of_a_host_atom_angstrom": {"within 5 Å": 0.45, "beyond": 0.23}, "localised_orbitals": [{"eV": -0.18, "spin": "both", "filling": 0.0, "share_on_the_near_atoms": 0.66, "largest_shares": {"Si86": 0.22, "Si88": 0.16, "Si65": 0.05, "Si90": 0.04}}, {"eV": 0.15, "spin": "both", "filling": 0.0, "share_on_the_near_atoms": 0.61, "largest_shares": {"Si88": 0.24, "Si86": 0.15}}, {"eV": 0.56, "spin": "both", "filling": 0.0, "share_on_the_near_atoms": 0.64, "largest_shares": {"Si90": 0.18, "Si65": 0.18, "Si59": 0.06, "Si102": 0.05}}], "included_correction_for_periodic_images_eV": 0.34, "near_atoms_angstrom": {"Si90": [-1.75, -1.01, 0.3], "Si65": [-0.31, -0.12, -2.21], "Si88": [-0.03, 2.57, 0.99], "Si86": [2.24, -1.38, 1.07], "Si102": [-1.79, -1.07, 2.7], "Si59": [1.7, 1.02, -3.03], "Si78": [3.82, -0.02, -0.03], "Si79": [1.88, 3.33, -0.13], "Si83": [-2.0, 3.28, -0.11], "Si80": [1.79, -3.4, -0.02], "Si73": [-1.91, -3.33, -0.16], "Si74": [-3.89, 0.04, -0.06], "Si50": [-0.13, -2.27, -3.18], "Si51": [-2.09, 1.06, -3.23], "Si100": [0.07, 2.25, 3.35], "Si98": [1.99, -1.21, 3.44], "Si111": [-1.9, 0.99, 3.81]}}, "change of HSE06's formation energy in a cell of twice the area, eV": -0.13, "higher_forms_without_the_electronic_search": {"r²SCAN": [{"eV_higher": 0.45, "net_spin_moment_mu_B": 0, "new_bonds_angstrom": {"Si88–Si90": 2.54}, "broken_bonds_angstrom": {"Si73–Si90": 3.36}}]}}, {"charge": "+1", "formation_energy_eV": {"HSE06": 3.78, "HISS": 4.01, "r²SCAN": 3.72}, "in_HSE06": {"net_spin_moment_mu_B": 1, "atoms": [{"atom": "Si90", "bonds_angstrom": {"Si73": 2.379, "Si74": 2.396, "Si102": 2.427}, "bond_angles_degrees": [97.0, 98.1, 108.7], "iao_charge": -0.01, "iao_charge_in_the_clean_stack": -0.01}, {"atom": "Si88", "bonds_angstrom": {"Si79": 2.333, "Si83": 2.37, "Si100": 2.383}, "bond_angles_degrees": [110.3, 119.0, 120.9], "iao_charge": 0.13, "iao_charge_in_the_clean_stack": -0.01}, {"atom": "Si65", "bonds_angstrom": {"Si50": 2.369, "Si51": 2.377, "Si59": 2.479}, "bond_angles_degrees": [100.4, 101.5, 108.3], "iao_charge": -0.01, "iao_charge_in_the_clean_stack": 0.0}, {"atom": "Si86", "bonds_angstrom": {"Si78": 2.361, "Si80": 2.371, "Si98": 2.394}, "bond_angles_degrees": [110.0, 116.2, 117.2], "iao_charge": -0.01, "iao_charge_in_the_clean_stack": 0.0}], "distances_across_the_defect_angstrom": {"Si90–Si65": 2.85, "Si90–Si86": 3.89, "Si90–Si88": 3.98, "Si88–Si65": 4.11, "Si65–Si86": 4.14, "Si88–Si86": 4.28}, "largest_move_of_a_host_atom_angstrom": {"within 5 Å": 0.45, "beyond": 0.29}, "hirshfeld_spins": {"Si86": 0.43, "Si88": 0.14}, "hyperfine_couplings_MHz": [{"atom": "Si86", "isotope": "Si-29", "isotropic": -163.0, "principal_values": [-268.4, -110.8, -109.7]}, {"atom": "Si65", "isotope": "Si-29", "isotropic": -52.5, "principal_values": [-62.9, -48.1, -46.6]}, {"atom": "Si88", "isotope": "Si-29", "isotropic": -29.1, "principal_values": [-61.9, -13.0, -12.4]}, {"atom": "Si115", "isotope": "Si-29", "isotropic": -51.7, "principal_values": [-57.4, -49.1, -48.6]}], "localised_orbitals": [{"eV": -0.46, "spin": "up", "filling": 1.0, "share_on_the_near_atoms": 0.41, "largest_shares": {"Si86": 0.16, "Si88": 0.04, "Si65": 0.03, "Si90": 0.03}}, {"eV": 0.25, "spin": "up", "filling": 0.0, "share_on_the_near_atoms": 0.59, "largest_shares": {"Si88": 0.32, "Si86": 0.08}}, {"eV": 0.32, "spin": "down", "filling": 0.0, "share_on_the_near_atoms": 0.67, "largest_shares": {"Si88": 0.32, "Si86": 0.1}}, {"eV": 0.77, "spin": "down", "filling": 0.0, "share_on_the_near_atoms": 0.65, "largest_shares": {"Si86": 0.2, "Si88": 0.09, "Si65": 0.08, "Si90": 0.06}}], "included_correction_for_periodic_images_eV": 0.09, "near_atoms_angstrom": {"Si90": [-1.73, -0.99, 0.24], "Si65": [-0.36, -0.15, -2.12], "Si86": [2.07, -1.23, 1.05], "Si88": [0.01, 2.51, 0.99], "Si102": [-1.77, -1.06, 2.66], "Si59": [1.66, 1.0, -2.99], "Si83": [-1.97, 3.25, -0.1], "Si80": [1.81, -3.35, 0.02], "Si78": [3.81, -0.03, 0.0], "Si79": [1.89, 3.33, -0.12], "Si73": [-1.92, -3.33, -0.16], "Si74": [-3.88, 0.02, -0.07], "Si50": [-0.14, -2.27, -3.17], "Si51": [-2.09, 1.05, -3.22], "Si100": [0.08, 2.26, 3.35], "Si98": [2.0, -1.2, 3.44], "Si111": [-1.89, 1.0, 3.8]}}, "change of HSE06's formation energy in a cell of twice the area, eV": 0.0}, {"charge": "0", "formation_energy_eV": {"HSE06": 3.79, "HISS": 4.32, "r²SCAN": 3.57}, "in_HSE06": {"net_spin_moment_mu_B": 0, "atoms": [{"atom": "Si90", "bonds_angstrom": {"Si73": 2.372, "Si74": 2.396, "Si102": 2.442}, "bond_angles_degrees": [96.5, 98.0, 109.2], "iao_charge": 0.02, "iao_charge_in_the_clean_stack": -0.01}, {"atom": "Si88", "bonds_angstrom": {"Si79": 2.364, "Si100": 2.409, "Si83": 2.5}, "bond_angles_degrees": [99.1, 108.3, 113.5], "iao_charge": -0.03, "iao_charge_in_the_clean_stack": -0.01}, {"atom": "Si65", "bonds_angstrom": {"Si50": 2.362, "Si51": 2.373, "Si59": 2.502}, "bond_angles_degrees": [99.7, 100.3, 108.3], "iao_charge": 0.0, "iao_charge_in_the_clean_stack": 0.0}, {"atom": "Si86", "bonds_angstrom": {"Si78": 2.377, "Si98": 2.429, "Si80": 2.486}, "bond_angles_degrees": [101.7, 106.5, 113.1], "iao_charge": -0.04, "iao_charge_in_the_clean_stack": 0.0}], "distances_across_the_defect_angstrom": {"Si90–Si65": 2.79, "Si88–Si86": 3.29, "Si90–Si86": 3.66, "Si90–Si88": 3.67, "Si88–Si65": 3.81, "Si65–Si86": 3.89}, "largest_move_of_a_host_atom_angstrom": {"within 5 Å": 0.51, "beyond": 0.31}, "localised_orbitals": [{"eV": 0.91, "spin": "both", "filling": 0.0, "share_on_the_near_atoms": 0.64, "largest_shares": {"Si88": 0.19, "Si86": 0.17, "Si83": 0.05, "Si80": 0.04}}, {"eV": 1.23, "spin": "both", "filling": 0.0, "share_on_the_near_atoms": 0.58, "largest_shares": {"Si90": 0.15, "Si65": 0.15, "Si59": 0.07, "Si102": 0.05}}], "included_correction_for_periodic_images_eV": 0.0, "near_atoms_angstrom": {"Si90": [-1.76, -1.0, 0.2], "Si65": [-0.42, -0.19, -2.11], "Si88": [0.21, 2.0, 0.95], "Si86": [1.81, -0.88, 1.01], "Si102": [-1.77, -1.04, 2.64], "Si59": [1.62, 0.98, -2.96], "Si83": [-1.8, 3.11, -0.04], "Si80": [1.74, -3.17, 0.04], "Si78": [3.79, -0.01, 0.02], "Si79": [1.9, 3.31, -0.07], "Si73": [-1.95, -3.34, -0.17], "Si74": [-3.91, 0.02, -0.07], "Si50": [-0.16, -2.27, -3.19], "Si51": [-2.11, 1.04, -3.23], "Si100": [0.11, 2.26, 3.34], "Si98": [1.98, -1.15, 3.41], "Si111": [-1.85, 1.01, 3.8]}}, "change of HSE06's formation energy in a cell of twice the area, eV": 0.07, "higher_forms_without_the_electronic_search": {"HSE06": [{"eV_higher": 0.14, "net_spin_moment_mu_B": 2}], "r²SCAN": [{"eV_higher": 0.14, "net_spin_moment_mu_B": 2}]}}, {"charge": "−1", "formation_energy_eV": {"HSE06": 4.59, "HISS": 5.28, "r²SCAN": 4.15}, "in_HSE06": {"net_spin_moment_mu_B": 1, "atoms": [{"atom": "Si90", "bonds_angstrom": {"Si73": 2.383, "Si74": 2.403, "Si102": 2.439}, "bond_angles_degrees": [95.5, 96.8, 107.2], "iao_charge": 0.05, "iao_charge_in_the_clean_stack": -0.01}, {"atom": "Si88", "bonds_angstrom": {"Si79": 2.359, "Si100": 2.415, "Si83": 2.421}, "bond_angles_degrees": [101.4, 110.7, 110.9], "iao_charge": -0.14, "iao_charge_in_the_clean_stack": -0.01}, {"atom": "Si65", "bonds_angstrom": {"Si50": 2.368, "Si51": 2.378, "Si59": 2.495}, "bond_angles_degrees": [99.4, 100.1, 108.1], "iao_charge": 0.01, "iao_charge_in_the_clean_stack": 0.0}, {"atom": "Si86", "bonds_angstrom": {"Si78": 2.387, "Si80": 2.42, "Si98": 2.42}, "bond_angles_degrees": [102.3, 107.9, 109.9], "iao_charge": -0.19, "iao_charge_in_the_clean_stack": 0.0}], "distances_across_the_defect_angstrom": {"Si90–Si65": 2.73, "Si88–Si86": 3.53, "Si90–Si86": 3.55, "Si90–Si88": 3.59, "Si88–Si65": 3.77, "Si65–Si86": 3.85}, "largest_move_of_a_host_atom_angstrom": {"within 5 Å": 0.51, "beyond": 0.33}, "hirshfeld_spins": {"Si88": 0.29, "Si86": 0.18, "Si83": 0.05}, "hyperfine_couplings_MHz": [{"atom": "Si88", "isotope": "Si-29", "isotropic": -359.6, "principal_values": [-428.7, -326.3, -323.6]}, {"atom": "Si86", "isotope": "Si-29", "isotropic": -280.2, "principal_values": [-318.9, -262.1, -259.6]}, {"atom": "Si83", "isotope": "Si-29", "isotropic": -34.2, "principal_values": [-43.6, -30.5, -28.4]}, {"atom": "Si89", "isotope": "Si-29", "isotropic": -29.9, "principal_values": [-37.9, -26.6, -25.2]}], "localised_orbitals": [{"eV": 0.01, "spin": "up", "filling": 1.0, "share_on_the_near_atoms": 0.59, "largest_shares": {"Si88": 0.14, "Si86": 0.11, "Si65": 0.06, "Si90": 0.05}}, {"eV": 0.32, "spin": "down", "filling": 1.0, "share_on_the_near_atoms": 0.68, "largest_shares": {"Si86": 0.2, "Si88": 0.14, "Si65": 0.06, "Si90": 0.04}}, {"eV": 0.7, "spin": "up", "filling": 1.0, "share_on_the_near_atoms": 0.62, "largest_shares": {"Si86": 0.19, "Si88": 0.18, "Si80": 0.04, "Si83": 0.04}}, {"eV": 1.42, "spin": "down", "filling": 0.0, "share_on_the_near_atoms": 0.61, "largest_shares": {"Si88": 0.19, "Si86": 0.1, "Si90": 0.05, "Si65": 0.04}}, {"eV": 1.51, "spin": "up", "filling": 0.0, "share_on_the_near_atoms": 0.52, "largest_shares": {"Si90": 0.13, "Si65": 0.13, "Si59": 0.06, "Si102": 0.04}}, {"eV": 1.55, "spin": "down", "filling": 0.0, "share_on_the_near_atoms": 0.5, "largest_shares": {"Si90": 0.1, "Si65": 0.09, "Si59": 0.05, "Si86": 0.04}}], "included_correction_for_periodic_images_eV": 0.09, "near_atoms_angstrom": {"Si90": [-1.68, -0.97, 0.2], "Si65": [-0.4, -0.18, -2.08], "Si86": [1.78, -1.0, 0.98], "Si88": [0.07, 2.08, 0.9], "Si102": [-1.75, -1.04, 2.64], "Si59": [1.63, 0.98, -2.95], "Si83": [-1.86, 3.21, -0.04], "Si80": [1.81, -3.24, 0.06], "Si78": [3.76, -0.04, 0.05], "Si79": [1.84, 3.32, -0.05], "Si73": [-1.92, -3.31, -0.16], "Si74": [-3.86, 0.01, -0.06], "Si50": [-0.15, -2.27, -3.17], "Si51": [-2.1, 1.04, -3.21], "Si100": [0.09, 2.27, 3.31], "Si98": [2.0, -1.18, 3.39], "Si111": [-1.85, 1.01, 3.79]}}, "change of HSE06's formation energy in a cell of twice the area, eV": 0.02}, {"charge": "−2", "formation_energy_eV": {"HSE06": 5.88, "HISS": 6.93, "r²SCAN": 5.21}, "in_HSE06": {"net_spin_moment_mu_B": 0, "atoms": [{"atom": "Si90", "bonds_angstrom": {"Si102": 2.45, "Si74": 2.486, "Si73": 2.56}, "bond_angles_degrees": [87.6, 90.5, 93.1], "iao_charge": 0.1, "iao_charge_in_the_clean_stack": -0.01}, {"atom": "Si88", "bonds_angstrom": {"Si83": 2.398, "Si79": 2.448, "Si100": 2.448}, "bond_angles_degrees": [97.6, 102.9, 111.7], "iao_charge": -0.13, "iao_charge_in_the_clean_stack": -0.01}, {"atom": "Si65", "bonds_angstrom": {"Si50": 2.356, "Si51": 2.373, "Si59": 2.452}, "bond_angles_degrees": [101.0, 101.6, 108.6], "iao_charge": -0.04, "iao_charge_in_the_clean_stack": 0.0}, {"atom": "Si86", "bonds_angstrom": {"Si80": 2.382, "Si78": 2.412, "Si98": 2.429}, "bond_angles_degrees": [102.4, 108.0, 108.6], "iao_charge": -0.26, "iao_charge_in_the_clean_stack": 0.0}], "distances_across_the_defect_angstrom": {"Si90–Si65": 2.69, "Si90–Si88": 2.85, "Si90–Si86": 3.21, "Si88–Si86": 3.6, "Si88–Si65": 3.67, "Si65–Si86": 3.86}, "largest_move_of_a_host_atom_angstrom": {"within 5 Å": 0.86, "beyond": 0.34}, "localised_orbitals": [{"eV": 0.6, "spin": "both", "filling": 1.0, "share_on_the_near_atoms": 0.66, "largest_shares": {"Si65": 0.11, "Si86": 0.1, "Si88": 0.08, "Si102": 0.08}}, {"eV": 1.0, "spin": "both", "filling": 1.0, "share_on_the_near_atoms": 0.62, "largest_shares": {"Si86": 0.18, "Si88": 0.11, "Si74": 0.05, "Si90": 0.05}}], "included_correction_for_periodic_images_eV": 0.34, "near_atoms_angstrom": {"Si90": [-1.35, -0.62, 0.29], "Si88": [-0.2, 1.92, 0.87], "Si65": [-0.32, -0.15, -2.15], "Si86": [1.76, -1.09, 0.95], "Si102": [-1.75, -1.03, 2.67], "Si59": [1.67, 0.99, -3.0], "Si73": [-1.82, -3.11, -0.11], "Si79": [1.69, 3.18, -0.04], "Si74": [-3.73, 0.02, -0.03], "Si78": [3.76, -0.08, 0.06], "Si80": [1.87, -3.3, 0.07], "Si83": [-1.95, 3.28, -0.04], "Si50": [-0.11, -2.26, -3.19], "Si51": [-2.06, 1.05, -3.23], "Si100": [0.04, 2.25, 3.28], "Si98": [1.99, -1.21, 3.37], "Si111": [-1.88, 1.0, 3.83]}}, "change of HSE06's formation energy in a cell of twice the area, eV": -0.19, "higher_forms_without_the_electronic_search": {"r²SCAN": [{"eV_higher": 0.04, "net_spin_moment_mu_B": 0}, {"eV_higher": 0.39, "net_spin_moment_mu_B": 0, "new_bonds_angstrom": {"Si86–Si102": 2.55, "Si90–Si109": 2.49}, "broken_bonds_angstrom": {"Si102–Si109": 3.85, "Si102–Si110": 2.73}}]}}], "HSE06's levels beyond that range, without the electronic search, eV": {"−2/−3": 1.7}, "charges_tried_and_not_held": {"r²SCAN": {"−4": "an electron lay in the stack's own empty states, wholly or in part"}}, "agreement_of_the_functionals": {"formation_energies_of_one_sign": "5 of 5"}, "run_times": ["r²SCAN relaxation in our DFT code, 60 runs (279 to 280 atoms): 68 to 1,205 s each on 16 vCPUs (AMD EPYC, Intel Xeon).", "search of the defect's forms with the learned potential PET-MAD, 2 runs (279 atoms): 428 to 536 s each on 16 vCPUs (AMD EPYC).", "r²SCAN single point with a search for lower states in our DFT code, 13 runs (279 to 280 atoms): 126 to 2,129 s each on 16 vCPUs (AMD EPYC, AMD EPYC 9755, Intel Xeon).", "r²SCAN rough single points on the proposed forms in our DFT code, 3 runs (279 atoms): 90 to 158 s each on 16 vCPUs (AMD EPYC, Intel Xeon).", "relaxations with a learned potential, and not DFT, 14 runs (279 atoms): 6 to 13 s each on one shared H100.", "HSE06 relaxation in our DFT code, 8 runs (279 to 280 atoms): 313 to 3,837 s each on 16 vCPUs (AMD EPYC, Intel Xeon).", "HSE06 single point with a search for lower states in our DFT code (280 atoms): 31 s on one H200.", "HSE06 single point with a search for lower states in our DFT code, 11 runs (279 atoms): 33 to 123 s each on one H100.", "HISS single point with a search for lower states in our DFT code, 5 runs (279 atoms): 48 to 67 s each on one H100.", "HISS single point with a search for lower states in our DFT code (280 atoms): 64 s on one H200.", "TASK single point with a search for lower states in our DFT code, 5 runs (279 atoms): 16 to 21 s each on one H100.", "TASK single point with a search for lower states in our DFT code (280 atoms): 109 s on 16 vCPUs (AMD EPYC).", "r²SCAN relaxation in our DFT code (280 atoms): 12 s on one H100.", "HSE06 relaxation in our DFT code (560 atoms): 37 s on one H200.", "HSE06 relaxation in our DFT code, 5 runs (559 atoms): 39 to 93 s each on one H100."]}